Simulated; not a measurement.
{"formula": "TaNb", "space_group": "Cmmm", "property": "orbital make-up of the electronic states", "method": {"name": "r²SCAN, with Löwdin's projections of the states", "program": "our DFT code", "known_error": "In our tests on 61 crystals, our DFT code and VASP agreed within 0.05 eV on a centre and 1 point on a share nine times in ten, but another choice of orbitals often changes a share by 10 to 60% of itself, and typically moves a centre by 0.1 eV, or by 0.3 for an early metal's d and 0.7 for a metal's p."}, "notes": ["Our DFT code projects the states on free atoms' orbitals, made orthogonal by Löwdin's method, and our own script averages over energy, so counts and shares are approximate.", "A shell's centre is the mean energy of the middle 80% of its filled states, over all its element's atoms, and its marks are the means around their 10% and 90% points. Its count includes its share of the bonds, so a formally empty shell has one too.", "Energies are from the Fermi level, and states are counted down to −17 eV. A shell may have gaps between its marks, so its centre is a mean and needn't be a level. Weight in a distant band can pull a mark far out, and the centre too.", "Densities of states are of both spins, and are converged to about 5%, except beside narrow peaks and in dips. Those at the Fermi level are averaged over about 0.1 eV, so beside a steep edge they take in its tail.", "The rest of the states lies in shells that aren't named, such as most elements' outer s, or in no orbital, as between the atoms. Most metals' empty p shells aren't projected on, so their neighbours' counts and shares take in part of that weight.", "These states are calculated without spin–orbit coupling, which would split Ta 5d."], "values": {"filled_shells": {"Ta 5d": {"electrons_per_atom": 4.0, "centre_eV": -1.67, "lower_mark_eV": -3.5, "upper_mark_eV": -0.3}, "Nb 4d": {"electrons_per_atom": 4.3, "centre_eV": -1.67, "lower_mark_eV": -3.5, "upper_mark_eV": -0.3}}, "states_at_the_fermi_level_per_eV_per_atom": 1.34, "mean_states_per_eV_per_atom_in_ranges_from_the_fermi_level": {"−1.5 to 0 eV": 1.55, "−0.3 to 0 eV": 1.68, "0 to 0.3 eV": 1.15, "0 to 1.5 eV": 0.62}, "shares_at_the_fermi_level_percent": {"Ta 5d": 44, "Nb 4d": 41, "the rest": 15}, "states_at_the_fermi_level_per_eV_per_atom_of_its_element": {"Ta 5d": 1.18, "Nb 4d": 1.1}}, "structure": {"cell": {"a": 3.302, "b": 4.68, "c": 4.67}, "sites": [["Ta", "2a", 0, 0, 0], ["Nb", "2c", 0.5, 0, 0.5]], "relaxed_in": "r²SCAN", "starting_structure": "a calculated one from the Materials Project"}, "ground_state": {"method": "r²SCAN", "program": "our DFT code", "energy_above_hull_meV_per_atom": 9, "magnetic_order": "none"}, "notes_on_the_results": {"notes": ["Within 1.5 eV of the Fermi level the density of states, per eV and atom and averaged over about 0.1 eV, is highest (2.16) at the lower end of that range. Within 1.5 eV of the Fermi level it is lowest (0.31) at +1.05 eV."]}, "run_times": {"this_property": ["Our DFT code, r²SCAN single point with density of states (2 atoms, 1,352 k-points, 8,064-point k-mesh for the density of states): 11 s on 4 vCPUs (AMD EPYC)."]}}